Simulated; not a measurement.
{"formula": "InTiS2", "space_group": "R-3m", "property": "Bader charges", "method": {"name": "r²SCAN, with Bader's analysis of the density", "program": "our DFT code", "known_error": "In our tests on over 100 crystals, our DFT code's and VASP's mean charges of an element differed by 0.01 e in the median, and by about 0.3 e at most, in perchlorates, where our DFT code's match a calculation with all the electrons."}, "notes": ["A Bader charge is not an oxidation state: in a salt it's usually smaller, and in an alloy it also counts how the atoms share the space.", "Our own script averages the atoms' charges, and gives any maximum of the density on a bond between two like atoms of a non-metal or metalloid to those atoms.", "Electrons between the atoms, as in an electride, count as an atom's unless the density has a maximum there."], "structure": {"cell": {"a": 3.388, "c": 25.78}, "sites": [["In", "3a", 0, 0, 0], ["Ti", "3b", 0, 0, 0.5], ["S", "6c", 0, 0, 0.1111]], "relaxed_in": "r²SCAN", "starting_structure": "a calculated one from the Alexandria database"}, "values": {"mean_charges_e": {"In": 0.36, "Ti": 1.78, "S": -1.07}, "mean_basin_volumes_Å3": {"In": 28.4, "Ti": 8.8, "S": 24.1}}, "ground_state": {"method": "r²SCAN", "program": "our DFT code", "energy_above_hull_meV_per_atom": 19, "magnetic_order": "none"}, "run_times": {"this_property": ["Our DFT code, r²SCAN single point with Bader charges (4 atoms, 2,646 k-points): 11 s on 4 vCPUs (AMD EPYC)."]}}